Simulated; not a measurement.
{"formula": "La5Ni2Ge5", "space_group": "C2/m", "property": "optical response and colour of a metal", "method": {"name": "r²SCAN", "program": "dft", "known_error": "In our tests on 21 metals, its reflectance near 633 nm missed the measured one by 4 percentage points in the median, but by 19 to 28 in copper, TiN and AuAl₂, and in an earlier test by 38 in VN."}, "notes": ["The spectrum is that of independent particles, without local fields or spin–orbit coupling. The free electrons' damping isn't calculated, but taken as 0.1 eV. The transitions between bands are smeared by 0.1 eV, and their lifetimes, which would smooth peaks and dips, are left out.", "A reflectance is a flat surface's at normal incidence, and the colour is that of its mirror reflection in daylight. They and ε are means over polarisations. The film is free-standing and has that mean ε, and the sunlight is AM1.5G. The sphere is far smaller than the wavelength, and a value for a range is a mean over photon energy.", "r²SCAN misplaces the f levels of La, so the transitions from or to them are unreliable.", "The lowest plasmon is taken as the first energy at which ε₁ rises through zero with an ε₂ under 2, or under 5 if that zero is sharp. The strongest peak of energy loss can lie far higher. Over 8 eV ε₁ often grazes zero, so the plasmon can be many eV wide, and another zero could have counted. Its energy hasn't been tested against measurement."], "structure": {"cell": {"a": 15.342, "b": 4.184, "c": 11.183, "beta": 126.23}, "sites": [["La", "2a", 0, 0, 0], ["La", "4i", 0.3068, 0, 0.4093], ["La", "4i", 0.3777, 0, 0.1911], ["Ni", "4i", 0.3861, 0, 0.7319], ["Ge", "2c", 0, 0, 0.5], ["Ge", "4i", 0.0704, 0, 0.3255], ["Ge", "4i", 0.3099, 0, 0.8681]], "relaxed_in": "r²SCAN", "starting_structure": "a calculated one from the Alexandria database"}, "values": {"unscreened_plasma_energy_of_free_electrons_eV": 2.05, "least_unscreened_plasma_energy_over_polarisations_eV": 1.56, "polarisation_of_plasmon_and_onset": "in the direction in which the crystal conducts best", "lowest_plasmon_eV": 13.46, "interband_onset_eV": null, "reflectance_percent": {"450 nm": 46, "550 nm": 47, "633 nm": 47, "650 nm": 47}, "permittivity_at_633_nm": {"ε1": 3.0, "ε2": 16}, "interband_ε2": {"0.5 eV": 53, "0.75 eV": 42, "1 eV": 35, "1.25 eV": 26, "1.5 eV": 19, "2 eV": 16, "3 eV": 13, "5 eV": 8.3}, "colour_CIELAB": {"L*": 74, "a*": 0, "b*": 1, "C*": 1}, "sunlight_absorbed_by_an_opaque_piece_percent": 48, "daylight_through_a_10_nm_film_percent": 28, "width_of_hyperbolic_range_eV": 0.0, "absorption_of_a_small_sphere_in_water_um2_per_um3": {"400 to 700 nm": 16, "700 to 1350 nm": 6.5}, "mean_interband_ε2_from_800_to_2500_nm": 34}, "ground_state": {"method": "r²SCAN", "program": "dft", "energy_above_hull_meV_per_atom": 86, "magnetic_order": "none"}, "notes_on_the_results": {"notes": ["The free electrons' plasma energy is 2.05 eV (2.6 along b, 1.8 at 5° from c and 1.6 nearly perpendicular to the bc plane). The plasmon is given for light polarised in the direction in which the crystal conducts best. That polarisation's ε₁ first rises through zero at 1.26 eV, but with an ε₂ of 20 that is too damped to count as a plasmon. The lowest zero that is sharp, or has little loss, is the plasmon at 13.46 eV.", "For light polarised in the direction in which the crystal conducts best, the ε₂ of the transitions between bands is already over 1 at 0.3 eV, the lowest energy that is looked at, so no onset is given. A clear window, in which it stays under 1 just above the plasmon, is looked for only where the plasmon lies under 5 eV.", "At 633 nm, depending on the polarisation, the reflectance runs from 45 to 50%, a contrast of 5 points.", "The absorption of a small sphere of it in water has no strong, clear peak between 0.5 and 5 eV, but rises to 56 μm² per μm³ by 5 eV. The sphere's plasmon needs ε₁ near −3.5 and a small ε₂.", "From 2.74 eV to 5.09 eV, ε₁ is negative for one polarisation and positive for another, and that is the widest of several such stretches. But to count as hyperbolic it has to be larger in size than ε₂ in both, and no such range is 0.05 eV wide. Within that stretch it comes nearest at 3.44 eV, where ε is −4.7 + 15i at 6° from c and 2.6 + 9.7i nearly perpendicular to the bc plane."]}, "run_times": {"this_property": ["r²SCAN single point with independent-particle optics (12 atoms, 240 k-points, 233 bands, k·p interpolation between the k-points): 91 s on 16 vCPUs (Intel Xeon)."]}}